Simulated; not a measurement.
{"formula": "Sr2ScAlS5", "space_group": "Cmc2_1", "property": "electronic permittivity and Born charges", "method": {"name": "HSE06 perturbation theory, with the ions held, on the structure from r²SCAN", "program": "dft", "known_error": "In our tests of HSE06 on 19 crystals without moments, the electronic permittivity was typically 2% from the measured one, and at worst 35% too low."}, "notes": ["The indices and the reflectance, at normal incidence, hold well below the gap and above the vibrations, and the polarisability is by Clausius and Mossotti's relation. A single permittivity is a mean over directions, and the single index and the reflectance follow from the mean electronic permittivity. The principal indices are listed lowest first, and the birefringence is their spread.", "Tensors have x along a and y in the plane of a and b, and a Born tensor is that of the atom at its site's listed position, with a row for each direction of the field. An element's sites are numbered in the structure's order.", "The structure's stability wasn't tested in HSE06.", "The remaining notes are on the crystal's structure and ground state.", "The gap in r²SCAN is typically 20 to 30% too narrow, by our tests."], "caution": "Some of these results are doubtful; see the notes after them.", "structure": {"cell": {"a": 3.864, "b": 17.317, "c": 12.316}, "sites": [["Sr", "4a", 0, 0.1164, 0], ["Sr", "4a", 0, 0.1298, 0.3616], ["Sc", "4a", 0, 0.2101, 0.6544], ["Al", "4a", 0, 0.4393, 0.2479], ["S", "4a", 0, 0.0495, 0.647], ["S", "4a", 0, 0.2919, 0.0176], ["S", "4a", 0, 0.3132, 0.3019], ["S", "4a", 0, 0.3516, 0.6769], ["S", "4a", 0, 0.5007, 0.4039]], "relaxed_in": "r²SCAN", "starting_structure": "a calculated one from the Alexandria database"}, "values": {"electronic_permittivity": 4.91, "refractive_index": 2.22, "principal_refractive_indices": [2.179, 2.209, 2.258], "birefringence": 0.079, "reflectance_below_the_gap": 0.143, "electronic_polarisability_Å3_per_formula_unit": 27.8, "electronic_permittivity_tensor": [[5.1, 0, 0], [0, 4.88, 0], [0, 0, 4.75]], "born_charges_e": [{"site": "Sr1", "mean": 2.55, "tensor": [[2.34, 0, 0], [0, 2.54, 0.34], [0, 0.33, 2.78]]}, {"site": "Sr2", "mean": 2.63, "tensor": [[2.5, 0, 0], [0, 2.65, -0.26], [0, 0.08, 2.75]]}, {"site": "Sc", "mean": 3.37, "tensor": [[4.27, 0, 0], [0, 3.31, -0.18], [0, -0.19, 2.52]]}, {"site": "Al", "mean": 2.46, "tensor": [[2.79, 0, 0], [0, 2.48, 0.3], [0, 0.37, 2.1]]}, {"site": "S1", "mean": -2.01, "tensor": [[-2.5, 0, 0], [0, -2.11, -0.05], [0, 0, -1.41]]}, {"site": "S2", "mean": -2.41, "tensor": [[-3.18, 0, 0], [0, -1.55, 0.12], [0, 0.05, -2.49]]}, {"site": "S3", "mean": -2.21, "tensor": [[-2.42, 0, 0], [0, -2.14, -0.11], [0, -0.16, -2.07]]}, {"site": "S4", "mean": -2.33, "tensor": [[-1.97, 0, 0], [0, -2.81, -0.1], [0, -0.12, -2.2]]}, {"site": "S5", "mean": -2.06, "tensor": [[-1.83, 0, 0], [0, -2.37, -0.11], [0, -0.15, -1.98]]}]}, "ground_state": {"method": "r²SCAN", "program": "dft", "energy_above_hull_meV_per_atom": 12, "magnetic_order": "none"}, "notes_on_the_results": {"notes": ["Those differ slightly, which adds to the error of any difference between the runs, and can by itself fail a check.", "The field's k-mesh was a little too coarse. So HSE06's response is corrected by two thirds of the change that r²SCAN shows from that mesh to a converged one, since HSE06's electronic permittivity changed by about that share in our tests. Uncorrected, the mean electronic permittivity is 4.82."]}, "run_times": {"this_property": ["HSE06 single point (18 atoms, 10 k-points): 25 s on 16 vCPUs (Intel Xeon).", "HSE06 DFPT permittivity and Born charges with their ground state (18 atoms, 10 k-points): 8.7 min on 16 vCPUs (AMD EPYC).", "r²SCAN DFPT permittivity and Born charges with their ground state (18 atoms, 10 k-points): 57 s on 16 vCPUs (Intel Xeon).", "r²SCAN DFPT permittivity and Born charges with their ground state (18 atoms, 81 k-points, further k-points of its own for the field's response): 26 s on 16 vCPUs (AMD EPYC).", "Together these used 2.8 vCPU-hours."]}}